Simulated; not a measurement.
{"fragment": "cyclo[CH(CH3)CH2CH2CH2CH2]", "formula": "C6H12", "face": "Rh(111)", "about": "Part of a network of reactions for the thermal atomic layer deposition of Rh on itself. The slab was cut from the crystal at rev-vdW-DF2's lattice (a = 3.811 Å), and is 6.6 Å thick, with its lowest 50% of atoms held. In rev-vdW-DF2's tests of this slab with Cl, CO and an adatom, a finer k-mesh than the energies' moved an energy of adsorption by up to 0.01 eV (0.6%), a wider cell (where the site was the same) by 0.04 eV (2.1%), and more held layers by 0.06 eV (3.0%), where the percentages are of those energies' mean size. The clean slab has no moment in rev-vdW-DF2, but r²SCAN+rVV10 has a magnetic state that is 3 meV an atom lower, which isn't used.", "method": "Plane-wave PAW DFT. rev-vdW-DF2 made the structures and vibrations, from starts that learned potentials proposed, and r²SCAN+rVV10, optB88-vdW and RPBE are single points on those structures. optB88-vdW is close kin to rev-vdW-DF2, so their agreement shows little, and RPBE has no dispersion, so it binds large fragments too weakly. A star marks what is adsorbed. Each fragment is alone in its cell on a clean face, where a film that grows is crowded and rough. Energies are electronic, with no zero-point energy unless they say so. The slab is Rh64, with its lowest 32 atoms held, in a cell of 1.01 nm² by 25 Å, with a dipole correction. Its k-mesh is 2×2 shifted for structures and 3×3 shifted for energies, which are extrapolated from a Gaussian smearing of 0.2 eV. Each energy had a search for lower electronic states. rev-vdW-DF2's also tested for a magnet, and the other methods have spin only where it found one. Free molecules and solids were relaxed in rev-vdW-DF2 too, in cells and meshes of their own, and each method has one cutoff for them and the slab. Atoms count as bonded within 1.22 times the sum of their covalent radii plus 0.1 Å, and hollows of different stacking aren't told apart. Wavenumbers are with the slab held still, so by the reduced mass the stretch of a bond to one of its atoms is too low, by up to about half where that atom is much the lighter.", "search": "The learned potential PET-MAD relaxed 112 starts, which were made by docking it at random sites. It then tried 96 changes to the lowest. Another learned potential relaxed 144 more starts. DFT relaxed 4 of the proposed structures.", "known_errors": ["Against 9 binding energies of H, O and small molecules on Ru, Rh and Ir, derived from measurements, the mean absolute error was 0.33 eV (29% of the mean size) in rev-vdW-DF2, 0.49 (43%) in r²SCAN+rVV10, 0.33 (29%) in optB88-vdW and 0.29 (25%) in RPBE. In rev-vdW-DF2, all of them were too strong. RPBE's error is mostly that of NH₃ and two alkanes, which it binds too weakly or not at all. In rev-vdW-DF2, 7 differences between them of over 0.2 eV (0.61 on average) were 25% off, and 100% had the right sign. So rev-vdW-DF2 missed our pass mark (0.2 eV and 25%, with differences under 50% off and 85% right in sign). Trends between faces are barely tested. No measured case had a halogen, a precursor or a large ligand, or was on Mo or a compound.", "A random 75 early fragments were searched again, about three times as hard and from another seed. In rev-vdW-DF2 that found a state over 0.1 eV lower (3% of a mean formation energy) in 6 of them, by at most 0.8 eV. The larger ones among them had had about 50 to 65 starts on PET-MAD, where later ones have 112."], "adsorption_energy_eV": {"reaction": "cyclo[CH(CH3)CH2CH2CH2CH2](g) → cyclo[CH(CH3)CH2CH2CH2CH2]*", "rev-vdW-DF2": -0.78, "r²SCAN+rVV10": -0.98, "optB88-vdW": -0.88, "RPBE": 0.36, "range": "1.34 eV, 179% of their mean size (0.20 eV without RPBE)", "signs": "differ, but only by RPBE's"}, "formation_energy_eV": {"reaction": "6 CH4(g) → cyclo[CH(CH3)CH2CH2CH2CH2]* + 6 H2(g)", "rev-vdW-DF2": 3.23, "r²SCAN+rVV10": 3.57, "optB88-vdW": 3.15, "RPBE": 5.22, "range": "2.07 eV, 55% of their mean size (0.42 eV without RPBE)", "signs": "agree"}, "desorption": {"about": "Whole, by detailed balance with an ideal gas, assuming that every collision sticks with no barrier, on 15 sites a nm². It may react sooner. The adsorbate's atoms vibrate harmonically on a rigid slab, with imaginary modes and those under 50 cm⁻¹ raised to that, which understates the entropy of what is loosely bound.", "°C": [200, 300, 400], "rev-vdW-DF2_zero_point_change_on_adsorbing_eV": -0.08, "free_energy_of_adsorption_at_10_Pa_eV": {"rev-vdW-DF2": [0.41, 0.67, 0.92], "r²SCAN+rVV10": [0.21, 0.46, 0.71], "optB88-vdW": [0.31, 0.56, 0.81]}, "log10_rate_constant_per_s": {"rev-vdW-DF2": [8.3, 9.8, 10.7], "r²SCAN+rVV10": [6.1, 7.9, 9.2], "optB88-vdW": [7.2, 8.8, 9.9], "range": [2.2, 1.9, 1.5]}, "unbound_at_this_structure_or_too_weakly_bound_for_a_rate_in": ["RPBE"]}, "in_rev-vdW-DF2": {"bonded": "H to 1 Rh", "bonds_to_the_slab_Å": {"H6–Rh(s)": [2.0]}, "own_bonds_Å": {"C1–C5": 1.52, "C5–H6": 1.14, "C5–C7": 1.53, "C7–C10": 1.54, "C10–C13": 1.55, "C5–C16": 1.53, "C13–C16": 1.54}, "bader_charge_e": 0.04, "bader_charges_e": {"C1": 0.02, "C5": 0.05, "C7": 0.03, "C10": 0.02, "C13": 0.02, "C16": 0.03}, "work_function_eV": {"clean": 5.43, "with_it": 4.71}, "d_band_centre_of_the_bonded_atoms_when_clean_eV": -1.77, "largest_move_of_a_slab_atom_Å": 0.02, "wavenumbers_cm-1": "42 46 55 89 91 98 140 195 233 298 431 517 612 703 782 827 873 889 894 907 969 971 1020 1076 1092 1141 1149 1172 1180 1212 1225 1243 1249 1273 1310 1355 1387 1398 1415 1428 1430 1436 2452 2680 2688 2910 2914 2919 2952 2953 2979 2984 2984 2993", "poses_and_their_eV_above_it_on_the_structures_mesh": [["H to 1 Rh", 0.0], ["no bond to the slab", 0.05]], "structure_Å": "C1 0.00 0.00 3.58; H2 -0.90 -0.51 3.21; H3 -0.06 0.03 4.68; H4 -0.02 1.04 3.21; C5 1.26 -0.72 3.15; H6 1.27 -0.71 2.01; C7 1.40 -2.18 3.58; H8 1.19 -2.25 4.66; H9 0.69 -2.84 3.06; C10 2.87 -2.52 3.28; H11 2.95 -3.00 2.27; H12 3.29 -3.26 3.98; C13 3.64 -1.18 3.29; H14 4.09 -1.00 2.28; H15 4.49 -1.16 3.99; C16 2.59 -0.09 3.58; H17 2.80 0.86 3.07; H18 2.54 0.12 4.66; Rh(s) 1.41 -0.79 0.02"}, "run_times": ["a search for a fragment's poses with the learned potential PET-MAD (82 atoms): 724 s on 16 vCPUs (AMD EPYC).", "relaxations with a learned potential, and not DFT (82 atoms): 31 s on one shared H100.", "rev-vdW-DF2 relaxation of a slab, 5 runs (64 to 82 atoms): 27 to 204 s each on 16 vCPUs (AMD EPYC).", "rev-vdW-DF2 single point on a slab, with a search for lower electronic states, 3 runs (64 to 82 atoms): 18 to 486 s each on 16 vCPUs (AMD EPYC, Intel Xeon).", "r²SCAN+rVV10 single point on a slab, with a search for lower electronic states, 2 runs (64 to 82 atoms): 101 to 248 s each on 16 vCPUs (AMD EPYC, Intel Xeon).", "optB88-vdW single point on a slab, with a search for lower electronic states, 2 runs (64 to 82 atoms): 40 to 150 s each on 16 vCPUs (AMD EPYC, Intel Xeon).", "RPBE single point on a slab, with a search for lower electronic states, 2 runs (64 to 82 atoms): 29 to 66 s each on 16 vCPUs (AMD EPYC, Intel Xeon).", "rev-vdW-DF2 force constants of an adsorbate by finite differences in the DFT code, 3 runs (82 atoms): 439 to 810 s each on 16 vCPUs (AMD EPYC, Intel Xeon)."]}